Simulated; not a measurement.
{"formula": "Mg3IrAg", "space_group": "Cmcm", "property": "Mössbauer parameters", "of": {"nucleus": "193Ir"}, "method": {"name": "r²SCAN", "program": "dft", "known_error": "These runs use's own PAW data, which differ from the ground state's."}, "notes": ["Spin–orbit coupling is left out, which can move the gradients at and beside Ir. In our tests it moved some heavy elements' by next to nothing, and Bi's in Bi₂Se₃ by over half.", "The line was fitted to shifts from −2.26 to +0.26 mm/s, so one outside that range may be further off."], "values": {"sites": {"Ir": {"isomer_shift_mm_per_s": 0.34, "quadrupole_splitting_mm_per_s": -1.29, "Vzz_1e21_V_per_m2": -8.33, "asymmetry": 0.15, "Vzz_axis": "along b"}}}, "structure": {"cell": {"a": 4.607, "b": 16.117, "c": 4.604}, "sites": [["Mg", "4c", 0, 0.0598, 0.25], ["Mg", "4c", 0, 0.2486, 0.25], ["Mg", "4c", 0, 0.4341, 0.25], ["Ir", "4c", 0, 0.8511, 0.25], ["Ag", "4c", 0, 0.6568, 0.25]], "relaxed_in": "r²SCAN", "starting_structure": "a calculated one from the Alexandria database"}, "ground_state": {"method": "r²SCAN", "program": "dft", "energy_above_hull_meV_per_atom": 47, "magnetic_order": "none"}, "notes_on_the_results": {"notes": ["The parameters are for atoms at rest. Velocities are for the γ ray of 73 keV. The splitting has the sign of eQVzz, for the ground level's tabulated quadrupole moment Q of +751 mb (Stone, IAEA, INDC(NDS)-0833, 2021).", "By Löwdin's projections in the DFT code, Ir's d orbitals hold 8.77 electrons, and dxy + dx²−y² − (dxz + dyz)/2 − dz² is −0.04, with z along the axis of Vzz. These counts move charge from anions to cations, so they compare only between sites with like neighbours, and to about 0.03 electron. A positive imbalance makes Vzz more positive, but uneven p orbitals, which aren't counted, often outweigh it.", "The isomer shift is against Ir metal, from the density at the nucleus by a straight line that is fitted to the measured shifts of 7 sites. So few sites make the known error itself unsure, and five of them are complex ions, which we calculated in salts of our own choice."]}, "run_times": {"this_property": ["r²SCAN single point with electric field gradients (10 atoms, 2,250 k-points): 3.3 min on 4 vCPUs (Intel Xeon).", "r²SCAN single point with electric field gradients on a coarser k-mesh as a check (10 atoms, 1,050 k-points): 88 s on 4 vCPUs (Intel Xeon).", "r²SCAN single point (10 atoms, 540 k-points): 38 s on 4 vCPUs (AMD EPYC).", "Together these used 22 vCPU-minutes."]}}